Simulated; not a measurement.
{"formula": "La3BeVS7", "space_group": "P6_3", "property": "electric field gradients and quadrupole couplings", "method": {"name": "r²SCAN", "program": "dft", "known_error": "In our tests on 74 crystals, none a known magnet or with a U, 83 quadrupole couplings lay typically 10% from the measured ones, but small ones can be far off, and in four salts with nearly degenerate d orbitals Fe's Mössbauer splittings were mostly 1.6 to 3 times too large."}, "notes": ["The gradients are for atoms at rest. Vzz is the tensor's principal value of largest size. A coupling is the size of eQVzz/h, for the isotope's tabulated quadrupole moment Q (Stone, IAEA, INDC(NDS)-0833, 2021). A site's number counts its element's sites in the structure's order.", "The remaining notes are on the crystal's structure and ground state.", "r²SCAN can choose the wrong magnetic order, or give one to a crystal that really has none."], "caution": "The crystal's structure or ground state is in some doubt; see the notes after the results.", "structure": {"cell": {"a": 10.167, "c": 6.007}, "sites": [["La", "6c", 0.1419, 0.3908, 0], ["Be", "2b", "1/3", "2/3", 0.4137], ["V", "2a", 0, 0, 0.3001], ["S", "2b", "1/3", "2/3", 0.7634], ["S", "6c", 0.0799, 0.218, 0.5529], ["S", "6c", 0.1119, 0.5916, 0.2856]], "relaxed_in": "r²SCAN", "starting_structure": "a calculated one from the Materials Project"}, "values": {"sites": {"La": {"Vzz_1e21_V_per_m2": 11.9, "asymmetry": 0.39, "isotope": "139La", "quadrupole_coupling_size_MHz": 59.2, "highest_NQR_line_MHz": 12.5}, "Be": {"Vzz_1e21_V_per_m2": 0.036, "asymmetry": 0.18, "isotope": "9Be", "quadrupole_coupling_size_MHz": 0.046, "highest_NQR_line_MHz": 0.023}, "V": {"Vzz_1e21_V_per_m2": 3.1, "asymmetry": 0.72, "Vzz_axis": "at 44° to its shortest bond (to S)", "isotope": "51V", "quadrupole_coupling_size_MHz": 3.9, "highest_NQR_line_MHz": 0.789}, "S1": {"Vzz_1e21_V_per_m2": 1.87, "asymmetry": 0.03, "isotope": "33S", "quadrupole_coupling_size_MHz": 3.14, "highest_NQR_line_MHz": 1.57}, "S2": {"Vzz_1e21_V_per_m2": -4.44, "asymmetry": 0.34, "isotope": "33S", "quadrupole_coupling_size_MHz": 7.46, "highest_NQR_line_MHz": 3.8}, "S3": {"Vzz_1e21_V_per_m2": 2.36, "asymmetry": 0.45, "isotope": "33S", "quadrupole_coupling_size_MHz": 3.96, "highest_NQR_line_MHz": 2.05}}}, "ground_state": {"method": "r²SCAN", "program": "dft", "energy_above_hull_meV_per_atom": 27, "magnetic_order": "ferromagnetic", "kind_of_order_is_decided_in_this_method": false}, "notes_on_the_results": {"notes": ["By Löwdin's projections, V's d orbitals hold 3.68 electrons, and dxy + dx²−y² − (dxz + dyz)/2 − dz² is +0.25, with z along the axis of Vzz. These counts move charge from anions to cations, so they compare only between sites with like neighbours, and to about 0.03 electron. A positive imbalance makes Vzz more positive, but uneven p orbitals, which aren't counted, often outweigh it.", "The gradients are those of the magnetic state, whose order, uneven filling of the orbitals or slight distortion can give a site a gradient or an asymmetry that the structure's symmetry forbids. Where it makes a site's atoms differ, the largest is given. Vzz runs from +11.4 to +11.9 at La, from −4.44 to −3.15 at S2 and from +2.23 to +2.36 at S3. An NQR line leaves out the hyperfine field of that order, which would split it.", "The remaining notes are on the crystal's structure and ground state.", "The magnetic order is undecided, since the lowest states are too close to rank with confidence.", "A distortion to a lower symmetry shifts atoms by up to 0.02 Å, which is averaged out in the structure that is given.", "Calculated moments can open a gap as narrow as this crystal's in one that is really a metal, as r²SCAN's do in TaSe₂, though a real gap may also be wider."]}, "run_times": {"this_property": ["r²SCAN single point with electric field gradients (24 atoms, 80 k-points, spin-polarised): 1.8 min on 16 vCPUs (AMD EPYC).", "r²SCAN single point (24 atoms, 80 k-points, spin-polarised): 2.0 min on 16 vCPUs (AMD EPYC).", "Together these used 61 vCPU-minutes."]}}